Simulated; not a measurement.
{"formula": "Ag3AsS4", "space_group": "P-43n", "property": "electric field gradients and quadrupole couplings", "method": {"name": "r²SCAN", "program": "dft", "known_error": "In our tests on 74 crystals, 83 quadrupole couplings of various elements lay typically 10% from the measured ones, and within 25% four times in five, though small ones can be far off."}, "notes": ["The gradients are for atoms at rest. Vzz is the tensor's principal value of largest size. A coupling is the size of eQVzz/h, for the isotope's tabulated quadrupole moment Q (Stone, IAEA, INDC(NDS)-0833, 2021).", "The remaining notes are on the crystal's structure and ground state.", "r²SCAN puts Cu's and Ag's filled d levels too high, so such a compound's gap is typically 0.6 to 1.1 eV too narrow, and can close."], "structure": {"cell": {"a": 7.022}, "sites": [["Ag", "6c", 0.25, 0.5, 0], ["As", "2a", 0, 0, 0], ["S", "8e", 0.18, 0.18, 0.18]], "relaxed_in": "r²SCAN", "starting_structure": "a calculated one from the Open Quantum Materials Database"}, "values": {"sites": {"Ag": {"Vzz_1e21_V_per_m2": 13.7, "asymmetry": 0.0}, "As": {"Vzz_1e21_V_per_m2": 0.0}, "S": {"Vzz_1e21_V_per_m2": 19.7, "asymmetry": 0.0, "Vzz_axis": "along ⟨111⟩ (towards a neighbouring As)", "isotope": "33S", "quadrupole_coupling_size_MHz": 33.1, "highest_NQR_line_MHz": 16.6}}}, "ground_state": {"method": "r²SCAN", "program": "dft", "energy_above_hull_meV_per_atom": 34, "magnetic_order": "none"}, "notes_on_the_results": {"notes": ["Among the atoms of S, Vzz lies along 4 different directions.", "By Löwdin's projections, S's p orbital along the axis of Vzz holds 1.18 electrons, and the two across it 1.75 each on average. These counts move charge from anions to cations, so they compare only between sites with like neighbours, and to about 0.03 electron. In our tests such counts followed large changes of a gradient, but not always those of about 10%.", "The remaining notes are on the crystal's structure and ground state.", "The crystal lies 34 meV per atom above another structure of this formula, a measured one (COD 1509825) in space group Pmn2_1."]}, "run_times": {"this_property": ["r²SCAN single point with electric field gradients (16 atoms, 108 k-points): 16 s on 4 vCPUs (AMD EPYC).", "r²SCAN single point (16 atoms, 108 k-points): 19 s on 4 vCPUs (AMD EPYC).", "Together these used 2.3 vCPU-minutes."]}}